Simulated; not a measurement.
{"formula": "Mn2Pd9Sn", "space_group": "P4/mmm", "property": "magnetic moments under pressure", "method": {"name": "r²SCAN, from cells of slightly less and more volume with the shape and atoms relaxed, at 0 K", "program": "dft", "known_error": "In our tests of r²SCAN on three strongly magnetic metals, the net moment's fall with pressure was within 12% of the measured one in two of them, but three times too small in YFe₂, and in 29 crystals whose d ln m/d ln V was 1 or more, another meta-GGA found no magnetic order in half, and typically differed by a factor of two in the rest."}, "notes": ["The values leave out spin–orbit coupling.", "The remaining notes are on the crystal's structure and ground state.", "r²SCAN can give a metal moments that are too large, or that the real one lacks, and can choose the wrong order."], "caution": "The crystal's structure or ground state is in some doubt; see the notes after the results.", "structure": {"cell": {"a": 3.958, "c": 11.668}, "sites": [["Mn", "2g", 0, 0, 0.3368], ["Pd", "1c", 0.5, 0.5, 0], ["Pd", "2e", 0, 0.5, 0.5], ["Pd", "2h", 0.5, 0.5, 0.3361], ["Pd", "4i", 0, 0.5, 0.1718], ["Sn", "1a", 0, 0, 0]], "relaxed_in": "r²SCAN", "starting_structure": "a calculated one from the Alexandria database"}, "values": {"log_moment_slope_with_log_volume": 0.22, "hydrostatic_bulk_modulus_GPa": 163}, "ground_state": {"method": "r²SCAN", "program": "dft", "energy_above_hull_meV_per_atom": 10, "magnetic_order": "ferromagnetic", "kind_of_order_is_decided_in_this_method": false}, "notes_on_the_results": {"notes": ["With 2% less and more volume (steps of 0.02 in ln V), and the shape and atoms relaxed, in the same magnetic order, the pressure changes by +3.44 and −3.09 GPa, which is a bulk modulus of 163 GPa. Each 1% of volume changes a by 0.34% and c by 0.33%.", "The integral of the spin density's size, which is 0.86 μB per atom, changes by −0.46% when squeezed and by +0.44% when stretched, so d ln m/d ln V is 0.22. The net moment changes by −0.053 and +0.051 μB per formula unit.", "The remaining notes are on the crystal's structure and ground state.", "The magnetic order is undecided, since the lowest states are too close to rank with confidence."]}, "run_times": {"this_property": ["r²SCAN relaxation in a fixed cell, 7 runs (12 atoms, 486 k-points, spin-polarised): from 15 s to 42 s (both of those: 3 steps) on 16 vCPUs, summing to 2.6 min."]}}